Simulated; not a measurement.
{"formula": "SrMgPt2Zn2", "space_group": "P-3m1", "property": "relaxed structure and formation energy", "method": {"name": "r²SCAN", "program": "our DFT code", "known_error": "On alloys and other crystals with few anions or none in our tests, it missed measured formation enthalpies by 0.05 eV per atom and volumes by 1.5% on average. Its competing phases and elements may have used any of our builds. Put on one zero, their energies agreed within 0.13 meV per atom in nine of ten, but about one magnetic run in fifty ended in another state."}, "notes": ["A learned potential took the relaxation's first steps, and DFT finished it. No distortion of lower symmetry was looked for, except any that an order of spins or orbitals brings, so the crystal may be unstable against one.", "The values with spin–orbit coupling rest on a further run, with no atom moved. All the others leave it out. In our tests on six compounds, our DFT code and VASP differed by 0.01 eV per atom on average in the coupling's effect on the formation energy.", "The hull is built from a list of measured and predicted phases of these elements, in the same method. Most of those were relaxed by a learned potential and then loosely by DFT, which in a few left the potential's cell as it was.", "In our tests the cohesive energies of 22 transition metals missed by 0.4 eV per atom on average, and a compound carries its elements' errors in proportion.", "The states at the Fermi level are averaged over about 0.1 eV.", "The formation energy is relative to fcc Sr (ferromagnetic in r²SCAN, unlike the real metal; the moments lower that metal by about 8 meV per Sr atom), hcp Mg, fcc Pt and hcp Zn.", "Our list of phases has no other structure of this formula, so none was compared."], "structure": {"cell": {"a": 4.371, "c": 7.2}, "sites": [["Sr", "1a", 0, 0, 0], ["Mg", "1b", 0, 0, 0.5], ["Pt", "2d", "1/3", "2/3", 0.3072], ["Zn", "2d", "1/3", "2/3", 0.6815]], "relaxed_in": "r²SCAN", "before_relaxation": {"source": "a calculated one from the Alexandria database", "space_group": "P-3m1", "cell": {"a": 4.422, "c": 7.21}, "sites": [["Sr", "1a", 0, 0, 0], ["Mg", "1b", 0, 0, 0.5], ["Pt", "2d", "1/3", "2/3", 0.3054], ["Zn", "2d", "1/3", "2/3", 0.6831]]}}, "values": {"formation_energy_eV_per_atom": -0.737, "energy_above_hull_meV_per_atom": 0, "cohesive_energy_eV_per_atom": 3.71, "band_gap_eV": 0.0, "states_at_fermi_level_per_eV_per_atom": 0.34, "unenhanced_sommerfeld_coefficient_mJ_per_K2_per_mol_of_atoms": 0.79, "density_g_per_cm3": 8.82, "volume_Å3_per_atom": 19.86, "magnetic_order": "none", "formation_energy_with_spin_orbit_eV_per_atom": -0.705, "band_gap_with_spin_orbit_eV": 0.0, "states_at_fermi_level_with_spin_orbit_per_eV_per_atom": 0.36, "dimensions_of_bonding": 3, "is_polar": false, "nearest_neighbours_Å": {"Pt–Zn": 2.53, "Mg–Zn": 2.84, "Sr–Pt": 3.36}, "neighbours": {"Sr": "6 Pt at 3.36 Å, 6 Zn at 3.41 Å and 2 Mg at 3.60 Å", "Mg": "6 Zn at 2.84 Å, 6 Pt at 2.88 Å and 2 Sr at 3.60 Å", "Pt": "4 Zn (3 at 2.53 and 1 at 2.69 Å), 3 Mg at 2.88 Å and 3 Sr at 3.36 Å", "Zn": "4 Pt (3 at 2.53 and 1 at 2.69 Å), 3 Mg at 2.84 Å and 3 Sr at 3.41 Å"}, "shortest_distances_of_other_pairs_Å": {"Zn–Zn": 3.63, "Pt–Pt": 3.75}, "lowest_mixture_of_other_formulas": [{"formula": "SrPt2Zn4", "space_group": "P4_2/mnm", "share_of_atoms": 0.389, "formation_energy_eV_per_atom": -0.633, "structure_is_by_analogy": true}, {"formula": "SrPtZn", "space_group": "P6_3/mmc", "share_of_atoms": 0.333, "formation_energy_eV_per_atom": -0.778, "structure_is_from": "Alexandria"}, {"formula": "Mg3Pt2", "space_group": "C2/c", "share_of_atoms": 0.278, "formation_energy_eV_per_atom": -0.82, "structure_is_from": "our own calculations"}], "energy_above_that_mixture_meV_per_atom": -4}, "notes_on_the_results": {"notes": ["The relaxed crystal is itself among the listed phases, one from Alexandria.", "No lower state came from starting with parallel or opposed spins."]}, "run_times": {"relaxation_and_ground_state": ["The learned potential PET-MAD, first guess at the structure, which DFT may not use (6 atoms): 11 s on 4 vCPUs (Intel Xeon).", "Our DFT code, r²SCAN single point, 10 runs: from 7 s (6 atoms, 320 k-points, light settings) to 14 s (12 atoms, 192 k-points, spin-polarised, light settings) on 4 vCPUs (AMD EPYC), summing to 1.8 min.", "Our DFT code, r²SCAN single point, 2 runs (12 atoms, 160 k-points, spin-polarised, light settings): 10 to 12 s each on 16 vCPUs (AMD EPYC).", "Our DFT code, r²SCAN relaxation (6 atoms, 450 k-points, 5 steps): 16 s on 4 vCPUs (AMD EPYC).", "Our DFT code, r²SCAN relaxation (6 atoms, 847 k-points, 4 steps): 8 s on 16 vCPUs (AMD EPYC).", "Our DFT code, r²SCAN single point with band energies (6 atoms, 450 k-points, bands at 237 k-points): 26 s on 4 vCPUs (AMD EPYC).", "Our DFT code, r²SCAN single point with density of states (6 atoms, 196 k-points, 1,568-point k-mesh for the density of states): 12 s on 4 vCPUs (AMD EPYC).", "Our DFT code, r²SCAN+SOC single point with density of states (6 atoms, 196 k-points, 1,568-point k-mesh for the density of states): 15 s on 16 vCPUs (AMD EPYC).", "Together these used 23 vCPU-minutes."]}}